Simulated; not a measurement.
{"formula": "ZnB12O14(OH)10", "space_group": "P2_1/c", "property": "the gap and the moments in HISS, a hybrid with two range separations", "method": {"name": "a middle-range hybrid, starting from the crystal as relaxed in r²SCAN+rVV10", "program": "dft", "run_in": "HISS", "in_general": "HISS has exact exchange only at middle range (Lucero et al., 2012). Spin–orbit coupling and zero-point motion are left out. Allowing for those, in our tests it usually beat HSE06 in main-group semiconductors above 1.5 eV (tetrahedral ones mostly within 0.3), copper and silver halides, and wide-gap ionic crystals, though there it stays too narrow. Narrower gaps were too wide, and transition-metal oxides' by up to 3 eV. The DFT code gives the levels and the moments, and our own scripts find the band edges among them.", "caveats": ["The authors of HISS fitted its three parameters partly to the band gaps of a small set of solids, and this crystal may have been among them."]}, "notes": ["The DFT code calculated the crystal as relaxed in r²SCAN+rVV10, with no atom moved, in HISS, which has exact exchange only at middle range, on PBE: at most 36%, where two electrons are 0.8 Å apart, and none where they meet or are far apart."], "structure": {"cell": {"a": 11.416, "b": 8.519, "c": 8.615, "beta": 102.65}, "sites": [["Zn", "2a", 0, 0, 0], ["H", "4e", 0.1827, 0.117, 0.3492], ["H", "4e", 0.2093, 0.6421, 0.5066], ["H", "4e", 0.2659, 0.5925, 0.0693], ["H", "4e", 0.3235, 0.2252, 0.7043], ["H", "4e", 0.41, 0.0988, 0.9317], ["B", "4e", 0.0201, 0.247, 0.7511], ["B", "4e", 0.0861, 0.5184, 0.2037], ["B", "4e", 0.1471, 0.2039, 0.557], ["B", "4e", 0.2825, 0.0396, 0.14], ["B", "4e", 0.3512, 0.6011, 0.897], ["B", "4e", 0.4745, 0.5987, 0.7077], ["O", "4e", 0.0106, 0.0775, 0.7678], ["O", "4e", 0.0495, 0.2133, 0.1], ["O", "4e", 0.0842, 0.6762, 0.222], ["O", "4e", 0.1309, 0.202, 0.3812], ["O", "4e", 0.1606, 0.455, 0.116], ["O", "4e", 0.1864, 0.5353, 0.5252], ["O", "4e", 0.2653, 0.2142, 0.1194], ["O", "4e", 0.2751, 0.0033, 0.3042], ["O", "4e", 0.3293, 0.6539, 0.0373], ["O", "4e", 0.3985, 0.0006, 0.1103], ["O", "4e", 0.4196, 0.1422, 0.8295], ["O", "4e", 0.4514, 0.8464, 0.3483]], "relaxed_in": "r²SCAN+rVV10", "starting_structure": "a measured one from the Crystallography Open Database"}, "values": {"band_gap_by_HISS_in_eV": 8.92, "excess_of_the_least_direct_gap_over_the_band_gap_by_HISS_in_eV": 0}, "notes_on_the_results": {"notes": ["Band gap (HISS): 8.92 eV, direct, at Γ. The valence bands are as high at the zone-boundary point k = (0.5, 0, 0), to within 0.01 eV. r²SCAN+rVV10's own gap is 6.39 eV, and direct. Here k is in the reciprocal axes of the conventional cell."]}, "run_times": {"this_calculation": ["HISS single point with band energies (94 atoms, 8 k-points, bands at 4 k-points): 9.7 min on 32 vCPUs (AMD EPYC)."]}}